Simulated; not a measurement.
{"formula": "C18H30Cl2O2P2PtS2", "space_group": "P-1", "property": "effective masses", "method": {"name": "r²SCAN+rVV10 without spin–orbit coupling or phonons, as the bare bands' conductivity masses, averaged over each edge's carriers at 300 K", "program": "The DFT code and BoltzTraP2 26.3.1"}, "notes": ["A carrier's mass is the harmonic mean over directions.", "The distance to the next band is the least at one k-point, among the states within 0.1 eV of the edge.", "Spin–orbit coupling on its heavy atoms can change the masses markedly.", "Values are capped at 50 mₑ. A heavier mass is only rough, and the interpolation's noise can make it far too light.", "Coordinates of k are in the reciprocal axes of the conventional cell.", "The remaining notes are on the crystal's structure and ground state.", "In a crystal of molecules, the gap in r²SCAN+rVV10 was typically 35 to 45% narrower than by G₀W₀ in our tests."], "structure": {"cell": {"a": 7.833, "b": 8.097, "c": 9.477, "alpha": 106.29, "beta": 97.62, "gamma": 99.58}, "sites": [["Pt", "1a", 0, 0, 0], ["H", "2i", -0.0145, 0.3645, 0.5017], ["H", "2i", 0.0713, 0.2591, 0.7332], ["H", "2i", 0.1332, 0.6838, 0.8482], ["H", "2i", 0.1462, 0.4769, 0.0323], ["H", "2i", 0.2215, 0.6383, 0.3176], ["H", "2i", 0.2719, 0.3211, 0.9581], ["H", "2i", 0.2987, 0.8785, 0.6574], ["H", "2i", 0.2379, 0.031, 0.8051], ["H", "2i", 0.3434, 0.5483, 0.4385], ["H", "2i", 0.3756, 0.5452, 0.0497], ["H", "2i", 0.4519, 0.6616, 0.33], ["H", "2i", 0.4149, 0.5765, 0.7901], ["H", "2i", 0.4487, 0.077, 0.7591], ["H", "2i", 0.4623, 0.2045, 0.1226], ["H", "2i", 0.4999, 0.2983, 0.3198], ["C", "2i", 0.0747, 0.2768, 0.5056], ["C", "2i", 0.1217, 0.2203, 0.6305], ["C", "2i", 0.1506, 0.2054, 0.3859], ["C", "2i", 0.2333, 0.1056, 0.6074], ["C", "2i", 0.2719, 0.4372, 0.0507], ["C", "2i", 0.3074, 0.4018, 0.2011], ["C", "2i", 0.3092, 0.0187, 0.7123], ["C", "2i", 0.3307, 0.5725, 0.3301], ["C", "2i", 0.4725, 0.3255, 0.2136], ["P", "2i", 0.1107, 0.2445, 0.2092], ["O", "2i", 0.0322, 0.6332, 0.7645], ["S", "2i", 0.2799, 0.067, 0.43], ["Cl", "2i", 0.2327, 0.8736, 0.0593]], "relaxed_in": "r²SCAN+rVV10", "starting_structure": "a measured one from the Crystallography Open Database"}, "values": {"electron_mass_mₑ": 3.4, "electron_masses_by_direction_mₑ": {"at 2° from [101]": 1.4, "at 21° from [1−1−1]": 7.6, "at 14° from [110]": "over 50"}, "electron_density_of_states_mass_mₑ": 5.6, "effective_density_of_conduction_states_at_300_K_per_cm3": 3.3e+20, "conduction_bottom_at": "Γ", "distance_to_the_next_conduction_band_eV": 0.52, "hole_mass_mₑ": 3.5, "hole_masses_by_direction_mₑ": {"at 8° from the normal to the ab plane": 1.5, "at 3° from [110]": 5.9, "at 7° from [1−10]": 38}, "hole_density_of_states_mass_mₑ": 4.8, "effective_density_of_valence_states_at_300_K_per_cm3": 2.6e+20, "valence_top_at": "zone-boundary point k = (0, 0.5, −0.5)", "distance_to_the_next_valence_band_eV": 0.15}, "ground_state": {"method": "r²SCAN+rVV10", "program": "dft", "energy_above_hull_meV_per_atom": 104, "magnetic_order": "none"}, "notes_on_the_results": {"notes": ["Electrons, whose edge lies at Γ: 1.35 mₑ at 2° from [101], 7.59 at 21° from [1−1−1] and 140 at 14° from [110], with a harmonic mean of 3.41. Their density-of-states mass, with all bands and valleys, is 5.62 mₑ. At the edge's own wavevector, the next band lies 0.74 eV higher. Among the states within 0.1 eV of the edge, that vertical distance falls to about 0.52 eV."], "on_the_method": {"known_error": "We have no test on crystals of molecules or on bands as narrow as its electrons' and holes', whose masses depend strongly on the functional, and whose real carriers often hop as small polarons."}}, "run_times": {"this_property": ["r²SCAN+rVV10 single point with band energies, 5 runs (57 atoms, 18 k-points): from 19 s (bands at 61 k-points) to 36 s (bands at 320 k-points) on 16 vCPUs (AMD EPYC), summing to 2.2 min.", "BoltzTraP2, band interpolation and Boltzmann transport (57 atoms, 4 bands, 489 irreducible k-points): 7 s on 4 vCPUs (Intel Xeon).", "Together these used 36 vCPU-minutes."]}}